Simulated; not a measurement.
{"formula": "InCrVF6", "space_group": "P312", "property": "band gap", "method": {"name": "HSE06, without phonons or spin–orbit coupling", "program": "dft", "known_error": "In our tests on 44 magnetic insulators of 3d metals, HSE06 missed the measured gap, mostly an edge of absorption, by 0.7 eV on average, and was usually too wide."}, "notes": ["The least direct gap is taken within one spin.", "HSE06's band edges were sought on its k-mesh, at points where the ground state's bands lie at or near their edges, and where its own levels pointed to a narrower gap. So a place that symmetry doesn't fix is usually taken from those bands, and is only rough.", "HSE06 can hold up moments and open a false gap in a compound that is really a metal, as many with one d electron or a mixed valence are.", "HSE06 with spin–orbit coupling isn't set up here for magnets.", "Spin–orbit coupling, which is left out, may change this gap.", "Coordinates of k are in the reciprocal axes of the conventional cell.", "The remaining notes are on the crystal's structure and ground state.", "r²SCAN+U can choose the wrong magnetic order, or give one to a crystal that really has none."], "caution": "The crystal's structure or ground state is in some doubt; see the notes after the results.", "values": {"band_gap_eV": 2.37, "gap_type": "indirect", "valence_top_at": "near k = (0.66, −0.32, 0.1)", "conduction_bottom_at": "near k = (0.33, 0.33, 0.38)", "least_direct_gap_eV": 2.44, "least_direct_gap_at": "near k = (0.33, 0.33, 0.38)", "band_gap_with_spin_orbit_eV": null, "sizes_of_the_largest_moments_within_atomic_spheres_μB": {"Cr": 2.46, "V": 2.29}}, "structure": {"cell": {"a": 5.359, "c": 5.927}, "sites": [["In", "1a", 0, 0, 0], ["Cr", "1d", "1/3", "2/3", 0.5], ["V", "1f", "2/3", "1/3", 0.5], ["F", "6l", 0.0229, 0.3783, 0.3214]], "relaxed_in": "r²SCAN+U (U = 1 eV on Cr and 1 eV on V)", "starting_structure": "a calculated one from the Alexandria database"}, "ground_state": {"method": "r²SCAN+U", "program": "dft", "energy_above_hull_meV_per_atom": 43, "band_gap_eV": 1.27, "magnetic_order": "ferromagnetic", "kind_of_order_is_decided_in_this_method": false}, "notes_on_the_results": {"notes": ["Both edges belong to the majority spin.", "The remaining notes are on the crystal's structure and ground state.", "The magnetic order is undecided, since the lowest states are too close to rank with confidence.", "The gap depends on the order: in r²SCAN+U and on the same k-points, another state, with opposed spins and no net moment, has a gap that is 0.16 eV wider."]}, "run_times": {"this_property": ["HSE06 single point with band energies (9 atoms, 4×4×4 k-mesh, bands at 3 k-points, spin-polarised): 30 s on 16 vCPUs (AMD EPYC)."]}}